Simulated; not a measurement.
{"formula": "CsRb2Au3", "space_group": "P4/mmm", "property": "relaxed structure and formation energy", "method": {"name": "r²SCAN", "program": "our DFT code", "known_error": "On alloys and other crystals with few anions or none in our tests, it missed measured formation enthalpies by 0.05 eV per atom and volumes by 1.5% on average. Its competing phases and elements may have used any of our builds. Put on one zero, their energies agreed within 0.13 meV per atom in nine of ten, but about one magnetic run in fifty ended in another state."}, "notes": ["A learned potential took the relaxation's first steps, and DFT finished it. No distortion of lower symmetry was looked for, except any that an order of spins or orbitals brings, so the crystal may be unstable against one.", "The values with spin–orbit coupling rest on a further run, with no atom moved. All the others leave it out. In our tests on six compounds, our DFT code and VASP differed by 0.01 eV per atom on average in the coupling's effect on the formation energy.", "The hull is built from a list of measured and predicted phases of these elements, in the same method. Most of those were relaxed by a learned potential and then loosely by DFT, which in a few left the potential's cell as it was.", "In our tests the cohesive energies of 22 transition metals missed by 0.4 eV per atom on average, and a compound carries its elements' errors in proportion.", "A label such as Au1 counts that element's sites, in the structure's order.", "The formation energy is relative to bcc Cs, bcc Rb and fcc Au.", "Our list of phases has no other structure of this formula, so none was compared.", "In an intermetallic compound, boride, carbide or silicide of a transition metal, the gap in r²SCAN can be too wide as well as too narrow."], "structure": {"cell": {"a": 4.156, "c": 12.449}, "sites": [["Cs", "1a", 0, 0, 0], ["Rb", "2g", 0, 0, 0.338], ["Au", "1d", 0.5, 0.5, 0.5], ["Au", "2h", 0.5, 0.5, 0.1791]], "relaxed_in": "r²SCAN", "before_relaxation": {"source": "a calculated one from the Alexandria database", "space_group": "P4/mmm", "cell": {"a": 4.239, "c": 12.699}, "sites": [["Cs", "1a", 0, 0, 0], ["Rb", "2g", 0, 0, 0.3374], ["Au", "1d", 0.5, 0.5, 0.5], ["Au", "2h", 0.5, 0.5, 0.1775]]}}, "values": {"formation_energy_eV_per_atom": -0.321, "energy_above_hull_meV_per_atom": 19, "cohesive_energy_eV_per_atom": 2.4, "band_gap_eV": 0.77, "gap_is_direct": false, "least_direct_gap_eV": 1.84, "density_g_per_cm3": 6.91, "volume_Å3_per_atom": 35.84, "magnetic_order": "none", "formation_energy_with_spin_orbit_eV_per_atom": -0.259, "band_gap_with_spin_orbit_eV": 0.74, "least_direct_gap_with_spin_orbit_eV": 1.39, "dimensions_of_bonding": 3, "is_polar": false, "nearest_neighbours_Å": {"Rb–Au": 3.54, "Cs–Au": 3.69}, "neighbours": {"Cs": "8 Au at 3.69 Å, 4 Cs at 4.16 Å and 2 Rb at 4.21 Å", "Rb": "8 Au (4 at 3.54 and 4 at 3.56 Å), 5 Rb (1 at 4.03 and 4 at 4.16 Å) and 1 Cs at 4.21 Å", "Au1": "8 Rb at 3.56 Å", "Au2": "4 Rb at 3.54 Å and 4 Cs at 3.69 Å"}, "shortest_distances_of_other_pairs_Å": {"Au–Au": 3.99}, "lowest_mixture_of_other_formulas": [{"formula": "RbAu", "space_group": "Cmcm", "share_of_atoms": 0.667, "formation_energy_eV_per_atom": -0.326, "structure_is_from": "Alexandria"}, {"formula": "CsAu", "space_group": "Cmcm", "share_of_atoms": 0.333, "formation_energy_eV_per_atom": -0.366, "structure_is_from": "Alexandria"}], "energy_above_that_mixture_meV_per_atom": 19}, "notes_on_the_results": {"notes": ["The RbAu in the mixture lies 24 meV per atom below a measured form, which is in space group Pm-3m (COD 1517938).", "The CsAu in the mixture lies 6 meV per atom below a measured form, which is in space group Pm-3m (COD 1517937).", "The relaxed crystal is itself among the listed phases, one from Alexandria.", "No moments survive from a start with parallel spins.", "The band gap is indirect, from A to X. The least direct gap lies at A."]}, "run_times": {"relaxation_and_ground_state": ["The learned potential PET-MAD, first guess at the structure, which DFT may not use (6 atoms): 9 s on 4 vCPUs (AMD EPYC).", "Our DFT code, r²SCAN single point, 2 runs (6 atoms): 5 s (32 k-points) and 10 s (50 k-points, spin-polarised) on 4 vCPUs (Intel Xeon).", "Our DFT code, r²SCAN relaxation, 2 runs (6 atoms): 18 s (50 k-points, 6 steps) and 25 s (243 k-points, 5 steps) on 4 vCPUs (Intel Xeon).", "Our DFT code, r²SCAN single point with band energies, 2 runs (6 atoms, 50 k-points): 8 s (bands at 10 k-points) and 11 s (bands at 42 k-points) on 4 vCPUs (Intel Xeon).", "Our DFT code, r²SCAN+SOC single point with band energies (6 atoms, 32 k-points, bands at 9 k-points): 13 s on 4 vCPUs (Intel Xeon).", "Together these used 6.6 vCPU-minutes."]}}